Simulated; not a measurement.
{"fragment": "Rh(acac)3", "formula": "RhC15H21O6", "covered_by": "B*, 20 in the cell, or 11.2 a nm²", "abbreviations": {"acac": "acetylacetonate, C5H7O2"}, "face": "Rh(211)", "about": "Part of a network of reactions for the thermal atomic layer deposition of Rh on itself. The slab was cut from the crystal at rev-vdW-DF2's lattice (a = 3.811 Å), and is 8.4 Å thick, with its lowest 50% of atoms held. It has (111) terraces three atoms wide, between (100) steps. In rev-vdW-DF2's tests of this slab with Cl, CO and an adatom, a finer k-mesh than the energies' moved an energy of adsorption by up to 0.02 eV (1.3%), a wider cell (where the site was the same) by 0.006 eV (0.4%), and more held layers by 0.03 eV (1.7%), where the percentages are of those energies' mean size. The clean slab has no moment in rev-vdW-DF2, but r²SCAN+rVV10 has a magnetic state that is 2 meV an atom lower, which isn't used.", "method": "Plane-wave PAW DFT in our DFT code. rev-vdW-DF2 made the structures and vibrations, from starts that learned potentials proposed, and r²SCAN+rVV10, optB88-vdW and RPBE are single points on those structures. optB88-vdW is close kin to rev-vdW-DF2, so their agreement shows little. RPBE has no dispersion, so it binds large fragments too weakly, to the slab and to each other. A star marks what is adsorbed. Energies are electronic, with no zero-point energy unless they say so. PET-MAD ran with D3 dispersion. The slab is Rh120, with its lowest 60 atoms held, in a cell of 1.78 nm² by 30 Å, with a dipole correction. Its k-mesh is 2×2 shifted for structures and 2×2 shifted for energies, which are extrapolated from a Gaussian smearing of 0.2 eV. Each energy had a search for lower electronic states. rev-vdW-DF2's also tested for a magnet, and the other methods have spin only where it found one. In a bond or a structure the slab's atoms are marked (s) and the layer's (l), and z is from the slab's highest atom under the layer alone. Atoms count as bonded within 1.22 times the sum of their covalent radii plus 0.1 Å, and hollows of different stacking aren't told apart. Wavenumbers are with the slab held still, so by the reduced mass the stretch of a bond to one of its atoms is too low, by up to about half where that atom is much the lighter. The layer is held still too, so the stretch of a heavy atom's bond to one of its light atoms can be several times too low. The layer serves as the surface. Its atoms stay near their places in the lowest arrangement found in which all touch the slab, and none of the slab's moves by over about 1.8 Å. Each energy is taken against that layer alone. Whatever the equation names is added to the whole layer. Whether such a layer would form, or last at a process's temperature, isn't tested here.", "the_layer_alone_in_rev-vdW-DF2": {"copies_by_their_bonds": {"B to 5 Rh": 11, "B to 6 Rh": 6, "B to 7 Rh": 2, "B to 3 Rh": 1}, "contacts_of_bonding_length_between_copies": {"B–B": 2}, "copies_under_a_slab_atom": 9, "it_rebuilds_the_face": "It moves atoms of the slab by up to about 1.6 Å."}, "known_errors": ["Against 9 binding energies of H, O and small molecules on Ru, Rh and Ir, derived from measurements, the mean absolute error was 0.33 eV (29% of the mean size) in rev-vdW-DF2, 0.49 (43%) in r²SCAN+rVV10, 0.33 (29%) in optB88-vdW and 0.29 (25%) in RPBE. In rev-vdW-DF2, all of them were too strong. RPBE's error is mostly that of NH₃ and two alkanes, which it binds too weakly or not at all. In rev-vdW-DF2, 7 differences between them of over 0.2 eV (0.61 on average) were 25% off, and 100% had the right sign. So rev-vdW-DF2 missed our pass mark (0.2 eV and 25%, with differences under 50% off and 85% right in sign). Trends between faces are barely tested. No measured case had a halogen, a precursor or a large ligand, or was on Mo or a compound.", "In all 26 whole reactions that were checked against tabulated enthalpies (of metal halides, carbonyls and RuO₄), all four methods put the way from the gaseous precursor to the film too far uphill, by a mean 1.6 to 1.9 eV a molecule (47% to 57% of the mean size). Their spread doesn't show this error, and how it's shared among the steps is unknown.", "That check is of clean faces. Among spectators only two values were checked, water's binding among O on Ru and CO's barrier to burning among O on Rh (with 0.44 of a layer, against the measured 0.5), and the mean absolute error was 0.18 eV (20% of the mean size) in rev-vdW-DF2, 0.33 (37%) in r²SCAN+rVV10, 0.18 (21%) in optB88-vdW and 0.27 (30%) in RPBE. These are too few for a pass.", "A lower arrangement may exist. A fragment that is no step's reactant has seldom had such a start.", "Of 161 random states and tops on covered faces, a search twice as long from another seed found one lower by over 0.1 eV for 29 (18%), by 1.12 eV at most, and only a higher one for 25. It found one for 1 of the 2 that had none.", "In 14 random cases with no spin in the narrower cells, VASP's r²SCAN+rVV10 gave the saddles' heights over their two ends within 0.008 eV of this program's on average (1.0% of their mean size), and 0.04 eV at worst."], "search": "The learned potential PET-MAD relaxed 112 starts, and then 96 changes to the lowest. The starts brought the free molecule down onto the layer, so a lower form may lie behind a barrier. Another learned potential relaxed the lowest again, with more starts. DFT relaxed 4 of the proposed structures.", "reaction": "Rh(acac)3(g) → Rh(acac)3*", "its_energy_eV": {"covered": {"rev-vdW-DF2": -2.64, "r²SCAN+rVV10": -3.14, "optB88-vdW": -2.72, "RPBE": 0.7, "range": "3.84 eV, 167% of their mean size (0.50 eV without RPBE)", "signs": "differ, but only by RPBE's"}, "clean": {"rev-vdW-DF2": -2.83, "r²SCAN+rVV10": -3.49, "optB88-vdW": -2.98, "RPBE": 0.02}}, "rise_from_the_clean_face_eV": {"rev-vdW-DF2": 0.19, "r²SCAN+rVV10": 0.35, "optB88-vdW": 0.26, "RPBE": 0.67, "range": "0.48 eV, 131% of their mean size (0.16 eV without RPBE)", "signs": "agree"}, "in_rev-vdW-DF2": {"bonded": "C to 1 Rh (×4); O to 1 B; O to 1 Rh", "bonded_on_the_clean_face": "C to 1 Rh (×3); O to 1 Rh", "bonds_to_the_slab_Å": {"C6–Rh(s)": [2.17], "O7–B(l)": [1.42], "C8–Rh(s)": [2.2], "C34–Rh(s)": [2.3], "O35–Rh(s)": [2.17], "C36–Rh(s)": [2.27]}, "own_bonds_Å": {"C2–C6": 1.51, "Rh1–O7": 2.04, "C6–O7": 1.48, "C6–C8": 1.49, "C8–C10": 1.45, "C10–C11": 1.51, "Rh1–O15": 2.02, "C10–O15": 1.28, "C16–C20": 1.51, "Rh1–O21": 2.0, "C20–O21": 1.28, "C20–C22": 1.4, "C22–C24": 1.4, "C24–C25": 1.51, "Rh1–O29": 2.0, "C24–O29": 1.28, "C30–C34": 1.51, "Rh1–O35": 2.02, "C34–O35": 1.36, "C34–C36": 1.43, "C36–C38": 1.44, "C38–C39": 1.5, "Rh1–O43": 2.01, "C38–O43": 1.27}, "bader_charge_e": -0.75, "bader_charges_e": {"Rh1": 1.4, "C2": 0.03, "C6": 0.28, "O7": -1.22, "C8": -0.13, "C10": 0.76, "C11": 0.02, "O15": -1.05, "C16": 0.02, "C20": 0.74, "O21": -1.05, "C22": -0.05, "C24": 0.74, "C25": 0.02, "O29": -1.04, "C30": 0.03, "C34": 0.53, "O35": -1.01, "C36": -0.11, "C38": 0.78, "C39": 0.0, "O43": -1.04}, "work_function_eV": {"the_layer_alone": 5.22, "with_it": 3.76}, "structure_Å": "Rh1 0.00 0.00 2.93; C2 -2.97 1.65 1.24; H3 -2.95 1.72 2.34; H4 -3.49 2.53 0.83; H5 -3.53 0.75 0.95; C6 -1.56 1.60 0.71; O7 -0.91 0.34 1.14; C8 -0.70 2.77 1.07; H9 -1.27 3.71 0.95; C10 0.20 2.86 2.19; C11 0.72 4.23 2.58; H12 1.82 4.23 2.54; H13 0.42 4.43 3.62; H14 0.35 5.01 1.91; O15 0.59 1.94 2.98; C16 -3.24 0.71 5.61; H17 -3.51 1.72 5.28; H18 -3.33 0.64 6.69; H19 -3.96 0.02 5.14; C20 -1.85 0.37 5.12; O21 -1.72 0.45 3.85; C22 -0.86 0.02 6.05; H23 -1.15 0.01 7.10; C24 0.47 -0.33 5.77; C25 1.40 -0.69 6.89; H26 0.93 -0.57 7.87; H27 1.73 -1.74 6.78; H28 2.30 -0.07 6.84; O29 1.01 -0.39 4.61; C30 3.64 -1.84 2.23; H31 4.28 -1.06 1.79; H32 4.03 -2.82 1.94; H33 3.69 -1.73 3.33; C34 2.20 -1.66 1.82; O35 1.76 -0.39 2.01; C36 1.32 -2.79 1.78; H37 1.81 -3.77 1.80; C38 -0.04 -2.84 2.24; C39 -0.80 -4.14 2.17; H40 -0.22 -4.93 1.68; H41 -1.74 -3.99 1.63; H42 -1.06 -4.45 3.20; O43 -0.67 -1.89 2.81; Rh(s) -1.34 1.32 -1.43; B(l) -0.27 0.01 -0.08; Rh(s) 0.65 2.97 -0.66; Rh(s) 1.78 -2.23 -0.37; Rh(s) 1.87 0.50 0.03"}, "notes_on_the_results": {"doubts": ["Rh(acac)3* moves an atom of the slab or the layer by 0.98 Å, so it doesn't simply lie on the face as that was cut."]}, "run_times": ["a search for a fragment's layers with the learned potential PET-MAD (162 atoms): 10,032 s on 16 vCPUs (AMD EPYC).", "anneals by molecular dynamics, and relaxations with a learned potential, and not DFT (140 atoms): 76 s on one shared H100.", "relaxations with a learned potential, and not DFT, 2 runs (140 to 183 atoms): 1 to 61 s each on one shared H100.", "rev-vdW-DF2 relaxation of a slab in our DFT code, 9 runs (140 to 183 atoms): 194 to 2,113 s each on 16 vCPUs (AMD EPYC, Intel Xeon).", "rev-vdW-DF2 single point on a slab in our DFT code, with a search for lower electronic states, 4 runs (140 to 183 atoms): 125 to 1,342 s each on 16 vCPUs (AMD EPYC, Intel Xeon).", "a search for a fragment's poses with the learned potential PET-MAD (183 atoms): 3,098 s on 16 vCPUs (Intel Xeon).", "r²SCAN+rVV10 single point on a slab in our DFT code, with a search for lower electronic states, 2 runs (140 to 183 atoms): 481 to 520 s each on 16 vCPUs (AMD EPYC, Intel Xeon).", "optB88-vdW single point on a slab in our DFT code, with a search for lower electronic states, 2 runs (140 to 183 atoms): 140 to 162 s each on 16 vCPUs (AMD EPYC).", "RPBE single point on a slab in our DFT code, with a search for lower electronic states, 2 runs (140 to 183 atoms): 120 to 225 s each on 16 vCPUs (Intel Xeon).", "a run of our DFT code that needed more memory (183 atoms): 565 s on 16 vCPUs (Intel Xeon).", "rev-vdW-DF2 single point on a slab in our DFT code, with a search for lower electronic states (183 atoms): 1,244 s on 32 vCPUs (Intel Xeon).", "rev-vdW-DF2 force constants of an adsorbate by finite differences in our DFT code, 8 runs (183 atoms): 1,888 to 4,818 s each on 16 vCPUs (AMD EPYC, Intel Xeon)."]}